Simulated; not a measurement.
{"material": "amorphous Si₀.₉B₀.₁O₁.₉₅ on 3C-SiC", "family": "amorphous insulators on silicon, germanium and other cubic channels", "design": {"channel": "3C-SiC", "host": "Si", "guest": "B", "share": 0.1, "nitrogen": 0}, "what": "one cell of amorphous Si₀.₉B₀.₁O₁.₉₅", "formula": "B4O78Si36", "method": "Quenched from the melt with the learned potential PET-MAD, which also gave the vibrations, and relaxed with its cell in r²SCAN (our DFT code). The gap with vibrations is from one snapshot, so its difference from the gap at rest is noisy. A gap is at Γ. It passes over one filled level for every 20 anions, and up to as many empty ones that are spread over fewer than ten atoms. The optical permittivity is from r²SCAN in VASP.", "check_against_measurements": {"summary": "This method failed its check, against internal photoemission from one group on 12 channels and photoemission from seven groups on silicon. Between channels, a change in the insulator's conduction edge over the channel's valence edge was 0.68 eV off (root mean square), where 0.5 was allowed and predicting no change gives 0.70. A change of insulator was 0.69 eV off for electrons, against 0.64, and 0.87 for holes, against 0.92. Without silica, both were about twice as far off as predicting no change. Against internal photoemission, the conduction edges of insulators other than silica lay 0.5 eV too low on silicon, on average, and 0.5 eV too high on germanium. Barriers for holes were 0.7 eV too high on average, and Al₂O₃'s and HfO₂'s on silicon 0.9 to 2.3 eV too high. Nine of the alloy channels weren't compared, SiGe among them. The channel's gap, which the barrier for electrons subtracts, is unchecked, as are the density, the permittivity and the bonds.", "properties": {}}, "caveats": ["By our own rule, a cell is partly crystallised if its cations' strongest Bragg peak is over half a perfect crystal's. Glassy ones have 0.15 to 0.4 of it, and some lie between.", "The hybrid's gaps of these glasses can miss those of real films by about 2 eV either way. Silica's is 9.9 eV against a measured 8.9 (Afanas'ev and Stesmans, 2000)."], "quench_ps": 13.8, "partly_crystallised": false, "density_g_cm3": 2.28, "optical_permittivity_zz": 2.165, "gap_ev": {"r2scan": 6.621, "hse06": 8.609, "dielectric_dependent_pbe0": 10.716, "dielectric_dependent_pbe0_with_vibrations": 9.446}, "cations": {"B": {"anions_around": 3.0, "median_bond_angstrom": 1.37}, "Si": {"anions_around": 4.0, "median_bond_angstrom": 1.622}}, "largest_force_left_ev_angstrom": 0.035, "structure_from_learned_potential": {"lattice_angstrom": [[11.878, 0.0, 0.0], [0.0, 11.878, 0.0], [0.0, 0.0, 11.878]], "sites_fractional": [["O", 0.5935, 0.2935, 0.5276], ["Si", 0.9821, 0.1235, 0.4917], ["Si", 0.7361, 0.833, 0.3504], ["B", 0.6758, 0.1634, 0.031], ["O", 0.2383, 0.8372, 0.7783], ["O", 0.6845, 0.9586, 0.3685], ["O", 0.815, 0.562, 0.016], ["O", 0.4627, 0.2044, 0.7854], ["O", 0.9419, 0.4377, 0.6092], ["Si", 0.7491, 0.7358, 0.5831], ["O", 0.0833, 0.5948, 0.6166], ["Si", 0.0127, 0.5325, 0.3024], ["O", 0.8525, 0.4877, 0.8062], ["O", 0.4705, 0.9458, 0.4252], ["Si", 0.1966, 0.2442, 0.1855], ["Si", 0.5825, 0.8665, 0.7383], ["O", 0.3654, 0.0081, 0.7749], ["Si", 0.064, 0.4734, 0.5579], ["O", 0.9783, 0.7332, 0.089], ["Si", 0.1337, 0.1649, 0.9613], ["O", 0.0591, 0.7788, 0.4671], ["O", 0.0599, 0.5056, 0.4266], ["O", 0.3452, 0.3435, 0.6971], ["O", 0.5686, 0.8427, 0.0714], ["O", 0.0713, 0.1377, 0.5987], ["O", 0.5848, 0.5594, 0.3538], ["Si", 0.3801, 0.0163, 0.5011], ["O", 0.2503, 0.6452, 0.372], ["Si", 0.312, 0.6387, 0.4923], ["O", 0.1809, 0.2591, 0.0497], ["O", 0.6856, 0.6003, 0.1894], ["O", 0.5905, 0.808, 0.8597], ["Si", 0.4105, 0.3702, 0.2255], ["O", 0.0073, 0.5776, 0.9293], ["O", 0.4582, 0.8276, 0.6898], ["O", 0.6528, 0.0504, 0.0276], ["O", 0.7275, 0.4502, 0.629], ["O", 0.9298, 0.4245, 0.2821], ["Si", 0.4689, 0.0832, 0.7266], ["Si", 0.0568, 0.1203, 0.7359], ["O", 0.0466, 0.8035, 0.8959], ["O", 0.5428, 0.0088, 0.2142], ["O", 0.0714, 0.9909, 0.7739], ["Si", 0.4977, 0.2672, 0.4345], ["Si", 0.2452, 0.0369, 0.3018], ["O", 0.5022, 0.3436, 0.3213], ["B", 0.4477, 0.3096, 0.7401], ["Si", 0.5483, 0.5975, 0.4803], ["Si", 0.1029, 0.8595, 0.7865], ["O", 0.5892, 0.2347, 0.0606], ["O", 0.1853, 0.6661, 0.9932], ["O", 0.662, 0.4206, 0.0468], ["O", 0.3002, 0.9365, 0.5784], ["Si", 0.5427, 0.751, 0.9727], ["O", 0.9812, 0.2223, 0.3955], ["O", 0.9191, 0.2373, 0.1752], ["Si", 0.9371, 0.7593, 0.2162], ["Si", 0.0656, 0.8891, 0.3876], ["O", 0.5406, 0.1448, 0.3876], ["O", 0.4767, 0.3923, 0.1088], ["O", 0.2112, 0.057, 0.9926], ["O", 0.3101, 0.0913, 0.4096], ["Si", 0.8997, 0.4947, 0.9339], ["Si", 0.1079, 0.7239, 0.582], ["O", 0.798, 0.7978, 0.4699], ["Si", 0.2531, 0.5861, 0.2503], ["Si", 0.306, 0.9853, 0.0598], ["O", 0.8175, 0.8215, 0.2406], ["O", 0.3707, 0.3011, 0.486], ["O", 0.4396, 0.6778, 0.4777], ["O", 0.926, 0.3694, 0.9847], ["O", 0.3272, 0.2625, 0.2139], ["O", 0.6449, 0.6631, 0.5438], ["O", 0.4098, 0.7181, 0.9675], ["O", 0.6949, 0.8288, 0.6689], ["Si", 0.3378, 0.8936, 0.7044], ["Si", 0.841, 0.5091, 0.6724], ["O", 0.1371, 0.189, 0.8246], ["O", 0.245, 0.7239, 0.5745], ["O", 0.3194, 0.0038, 0.1944], ["O", 0.3309, 0.4754, 0.2555], ["O", 0.5812, 0.0045, 0.7441], ["Si", 0.6886, 0.5539, 0.0626], ["O", 0.4458, 0.0976, 0.5909], ["Si", 0.2989, 0.3807, 0.5733], ["B", 0.577, 0.3487, 0.0716], ["O", 0.3094, 0.5126, 0.5413], ["Si", 0.822, 0.1767, 0.674], ["O", 0.5392, 0.3784, 0.7358], ["Si", 0.5611, 0.0159, 0.348], ["O", 1.0, 0.1559, 0.9898], ["O", 0.1575, 0.1249, 0.2438], ["O", 0.8365, 0.6446, 0.6403], ["O", 0.9997, 0.9995, 0.4379], ["Si", 0.9823, 0.2978, 0.2795], ["O", 0.7816, 0.2001, 0.007], ["O", 0.7107, 0.2282, 0.709], ["Si", 0.2958, 0.7277, 0.0414], ["O", 0.313, 0.6727, 0.1646], ["O", 0.9258, 0.1593, 0.7585], ["O", 0.0508, 0.7998, 0.6772], ["O", 0.1125, 0.3285, 0.2493], ["Si", 0.0527, 0.6954, 0.9799], ["O", 0.4333, 0.0074, 0.0159], ["O", 0.1589, 0.3749, 0.5778], ["B", 0.6353, 0.6358, 0.2853], ["O", 0.6071, 0.6334, 0.9898], ["O", 0.6352, 0.7457, 0.3213], ["Si", 0.6049, 0.3959, 0.6174], ["O", 0.1924, 0.9266, 0.3597], ["O", 0.5252, 0.4879, 0.5536], ["O", 0.9346, 0.6428, 0.2885], ["Si", 0.5502, 0.9784, 0.0827], ["O", 0.1222, 0.5562, 0.2213], ["O", 0.857, 0.1327, 0.5508], ["Si", 0.9057, 0.2437, 0.0379], ["O", 0.2638, 0.8584, 0.0465], ["O", 0.0234, 0.8513, 0.2652]]}, "structure_after_r2scan": {"lattice_angstrom": [[12.075, 0.393, 0.146], [0.393, 11.858, 0.322], [0.146, 0.322, 11.733]], "sites_fractional": [["O", 0.593, 0.2874, 0.5285], ["Si", 0.9808, 0.13, 0.4871], ["Si", 0.7353, 0.8333, 0.3377], ["B", 0.6781, 0.163, 0.0384], ["O", 0.2351, 0.8285, 0.7771], ["O", 0.6843, 0.9616, 0.3501], ["O", 0.8124, 0.5684, 0.0094], ["O", 0.4598, 0.1891, 0.7864], ["O", 0.9441, 0.4323, 0.6079], ["Si", 0.7403, 0.7325, 0.5749], ["O", 0.0744, 0.5929, 0.6139], ["Si", 0.0188, 0.5393, 0.3049], ["O", 0.863, 0.4951, 0.8046], ["O", 0.4815, 0.9405, 0.4299], ["Si", 0.2021, 0.2542, 0.1688], ["Si", 0.5803, 0.8528, 0.7421], ["O", 0.3544, 0.999, 0.7774], ["Si", 0.0654, 0.4703, 0.5614], ["O", 0.9885, 0.7304, 0.0935], ["Si", 0.1284, 0.1724, 0.9568], ["O", 0.0538, 0.783, 0.4649], ["O", 0.069, 0.496, 0.426], ["O", 0.3464, 0.3418, 0.706], ["O", 0.5603, 0.8485, 0.0687], ["O", 0.0643, 0.1364, 0.5955], ["O", 0.5933, 0.5611, 0.3615], ["Si", 0.3831, 0.0092, 0.4998], ["O", 0.2472, 0.6501, 0.3719], ["Si", 0.3097, 0.6349, 0.4918], ["O", 0.1782, 0.2684, 0.0319], ["O", 0.7171, 0.5925, 0.2083], ["O", 0.6007, 0.7861, 0.8633], ["Si", 0.4101, 0.3756, 0.2193], ["O", 0.0126, 0.5716, 0.9393], ["O", 0.4581, 0.8171, 0.7015], ["O", 0.6473, 0.0542, 0.0277], ["O", 0.7294, 0.4477, 0.6373], ["O", 0.9361, 0.4408, 0.2784], ["Si", 0.4572, 0.0711, 0.729], ["Si", 0.049, 0.1205, 0.7348], ["O", 0.0421, 0.7976, 0.8934], ["O", 0.5268, 0.0164, 0.2114], ["O", 0.0688, 0.9901, 0.7767], ["Si", 0.4987, 0.2659, 0.4385], ["Si", 0.2471, 0.0318, 0.2954], ["O", 0.496, 0.3429, 0.3198], ["B", 0.4477, 0.3004, 0.7462], ["Si", 0.5491, 0.5928, 0.4893], ["Si", 0.1011, 0.8559, 0.7841], ["O", 0.5954, 0.2421, 0.067], ["O", 0.1921, 0.6638, 0.9873], ["O", 0.679, 0.4177, 0.0768], ["O", 0.3047, 0.9285, 0.5778], ["Si", 0.5424, 0.7478, 0.9828], ["O", 0.9911, 0.2336, 0.393], ["O", 0.9157, 0.2488, 0.1827], ["Si", 0.9434, 0.7679, 0.217], ["Si", 0.0585, 0.8964, 0.3837], ["O", 0.5396, 0.1428, 0.3898], ["O", 0.4857, 0.4067, 0.1078], ["O", 0.2096, 0.0642, 0.9894], ["O", 0.315, 0.0808, 0.398], ["Si", 0.9034, 0.4988, 0.9339], ["Si", 0.1031, 0.722, 0.5809], ["O", 0.7919, 0.7945, 0.4601], ["Si", 0.2511, 0.5944, 0.2503], ["Si", 0.3039, 0.9828, 0.0509], ["O", 0.8196, 0.8276, 0.2282], ["O", 0.3719, 0.2944, 0.4929], ["O", 0.4345, 0.6704, 0.479], ["O", 0.9198, 0.3686, 0.9845], ["O", 0.3291, 0.2761, 0.1929], ["O", 0.6352, 0.6685, 0.5441], ["O", 0.4144, 0.7179, 0.9653], ["O", 0.6898, 0.8245, 0.6634], ["Si", 0.3362, 0.8857, 0.7086], ["Si", 0.84, 0.5051, 0.6697], ["O", 0.1217, 0.1922, 0.8167], ["O", 0.2377, 0.7161, 0.5758], ["O", 0.3123, 0.977, 0.1891], ["O", 0.3297, 0.4807, 0.2547], ["O", 0.5701, 0.9902, 0.7509], ["Si", 0.7005, 0.5514, 0.0824], ["O", 0.4375, 0.088, 0.5911], ["Si", 0.3001, 0.376, 0.5799], ["B", 0.5881, 0.3558, 0.0832], ["O", 0.3104, 0.506, 0.5387], ["Si", 0.8206, 0.1905, 0.6673], ["O", 0.537, 0.3634, 0.7456], ["Si", 0.5585, 0.0174, 0.3438], ["O", 0.001, 0.1584, 0.9992], ["O", 0.1722, 0.1332, 0.2312], ["O", 0.832, 0.6391, 0.6283], ["O", 0.989, 0.0068, 0.4349], ["Si", 0.9861, 0.3105, 0.2731], ["O", 0.786, 0.1897, 0.0209], ["O", 0.7091, 0.2499, 0.6983], ["Si", 0.2952, 0.7294, 0.0312], ["O", 0.3068, 0.6839, 0.1624], ["O", 0.916, 0.1616, 0.7569], ["O", 0.0507, 0.8026, 0.6758], ["O", 0.1118, 0.3359, 0.2316], ["Si", 0.0578, 0.6882, 0.9815], ["O", 0.4276, 0.0176, 0.0104], ["O", 0.1634, 0.3719, 0.5896], ["B", 0.6498, 0.6341, 0.2931], ["O", 0.6002, 0.6296, 0.0287], ["O", 0.641, 0.7473, 0.3138], ["Si", 0.6173, 0.3753, 0.6303], ["O", 0.1822, 0.9344, 0.363], ["O", 0.5365, 0.4812, 0.5669], ["O", 0.9433, 0.6561, 0.3033], ["Si", 0.5425, 0.9854, 0.0794], ["O", 0.1252, 0.5661, 0.2207], ["O", 0.8547, 0.1498, 0.5441], ["Si", 0.9013, 0.2442, 0.0453], ["O", 0.2632, 0.8624, 0.0211], ["O", 0.0194, 0.8636, 0.2605]]}, "run_times": ["r²SCAN and HSE06 on the channel's crystal in our DFT code (8 atoms): 9 s on 16 vCPUs (AMD EPYC).", "melt, quench and vibrations of the glass with PET-MAD, 6 runs (118 atoms): 2,269 to 2,342 s each on 4 vCPUs (AMD EPYC).", "r²SCAN relaxation of the glass in our DFT code, 6 runs (118 atoms): 123 to 298 s each on 16 vCPUs (AMD EPYC).", "levels of the glass in our DFT code, once with HSE06 and twice with dielectric-dependent PBE0, 6 runs (118 atoms): 240 to 403 s each on 16 vCPUs (AMD EPYC, Intel Xeon).", "melt and quench of the insulator on the channel with PET-MAD, 10 runs (253 atoms): 647 to 1,498 s each on 16 vCPUs (AMD EPYC, Intel Xeon).", "r²SCAN relaxation of the stack in our DFT code, 10 runs (253 atoms): 77 to 260 s each on 16 vCPUs (AMD EPYC, Intel Xeon)."]}